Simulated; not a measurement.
{"material": "Y₃Si₅ on AlSb(001)", "family": "semiconductors under one contact", "design": {"semiconductor": "AlSb", "face": "(001)", "contact": "Y3Si5"}, "name": "Y₃Si₅ on AlSb(001)", "semiconductor": "AlSb", "semiconductor_face": "(001)", "contact": "Y3Si5", "contact_structure": "AlB₂ type with ordered vacancies", "contact_space_group": "P-62m", "spin": "none, so any magnetic order is left out", "terminating_element": null, "segregated_element": null, "method": "Periodic cells of alternating semiconductor and contact, each with two interfaces and its own orientation of the contact, which takes the strain. The learned potential PET-MAD chose each cell's endings and arrangement. Our DFT code then relaxed all but the semiconductor's middle in r²SCAN (PAW, 480 eV). A barrier joins r²SCAN's Fermi level to the bulk's HSE06 band edges through the electrostatic potential in that middle, with spin–orbit coupling in the valence edge. It and the interface energy are means of the cell's two interfaces. The interface energy is against the bulk semiconductor and the strained contact, whose strain energy is the learned potential's, at the chemical potentials given, which are in the middle of any range that is left free, and against the pure element for any added atoms. That with no reservoir has each cell at the potentials that favour it least, of those that the two crystals allow. A relaxation has settled once its forces are under 0.12 eV/Å and the next step promises under 0.03 eV, or once they are under 0.35 eV/Å and two steps have gained under 0.03 eV.", "check_against_measurements": {"summary": "The calculated electron barriers were compared with 84 published values, for cleanly laid metals and a few silicides on 16 semiconductors, and their difference between two semiconductors under one contact was 0.42 eV off (root mean square), or 0.38 eV without two partly finished cases. Diamond, SiC, GaN and ZnO were then set aside, as their barriers had been 0.6 to 1.2 eV off in separate checks of changing the contact, and on the other eleven it was 0.30 eV off, against 0.58 eV for predicting none, with barriers that were 0.16 eV too low on average, and nearly 0.4 eV on ZnS, ZnTe and CdTe. The difference between two contacts on one III–V crystal was worse than predicting none, and so was that between two nitrides or other such compounds on Si or Ge. On Ge, counting a later comparison, six of the seven contacts that were calculated under 0.35 eV measure 0.49 to 0.60. The ordered alloys, InAs, GaSb, AlSb, AlP, BP, BAs, BeTe, CdSe, the polar faces of CdS, compound contacts on any of these but Si and Ge, hole barriers, interface energies and the effect of changing the face are unchecked.", "properties": {"electron barrier": {"bar": "missed, with an error in a change of 0.42 eV, against a bar of 0.40 and 1.50 for predicting no change, once two partly finished cases are counted", "least_change_taken_as_resolved": "0.45 eV"}}, "failed": {"a barrier's change between two contacts on one III–V crystal": "an error in a change of 0.22 eV, against a bar of 0.40 and 0.17 for predicting no change", "a barrier's change between two nitrides or other such compounds on Si or Ge": "an error in a change of 0.36 eV, against a bar of 0.40 and 0.26 for predicting no change"}}, "notes": ["every interface is clean and at 0 K; the search lets the outer 3 to 4 Å of each crystal mix, which for a reactive metal can take up most or all of the contact, as that may be only 11 Å thick", "the search is short and can miss the lowest arrangement, and the barriers have no image lowering or band bending", "the k-mesh is shifted to leave out the zone's centre, so states at a band's very edge aren't sampled; a negative barrier means that the Fermi level lies in the band, and its size is rough", "VASP supplied the band edges' small steps from the k-mesh to the true extrema, and the spin–orbit shift"], "caution": "Some of these results are doubtful; see the notes after them.", "electron_barrier_eV": 0.7, "hole_barrier_eV": 0.87, "hse06_band_gap_eV": 1.57, "interface_energy_J_per_m2": 0.38, "interface_energy_with_no_reservoir_J_per_m2": 0.85, "values_are": "means over the cells", "cells_without_a_result": 0, "barrier_standard_error_eV": 0.1, "barrier_standard_error_is": "from the 0.14 eV by which such a contact's cells usually scatter", "chemical_potentials_against_the_elements_eV": {"Al": -0.27, "Sb": -0.27, "Y": -0.96, "Si": -0.58}, "cells": [{"contact_face": "(10-10)", "contact_strains_percent": [-1.0, -6.9], "area_angstrom2": 76.4, "formula": "Al32Sb36Si35Y26", "electron_barrier_eV": 0.74, "hole_barrier_eV": 0.83, "interface_energy_J_per_m2": 0.17, "rough_electron_barriers_at_the_semiconductors_upper_and_lower_faces_from_the_field_in_its_middle_eV": [0.57, 0.9], "k_mesh": [4, 2, 1], "largest_force_eV_per_angstrom": 0.06, "relaxation_settled": true, "thickest_mixed_layer_angstrom": 0.0, "contact_atoms": 61, "contact_atoms_over_3.6_angstrom_from_the_semiconductors": 44, "structure_from_the_learned_potential": {"lattice_angstrom": [[4.37, 4.37, 0.0], [-8.74, 8.74, 0.0], [-0.966, 4.955, 42.615]], "species": ["Si", "Si", "Si", "Si", "Si", "Y", "Y", "Y", "Si", "Si", "Si", "Si", "Y", "Si", "Si", "Y", "Y", "Y", "Y", "Sb", "Sb", "Sb", "Sb", "Al", "Al", "Al", "Al", "Sb", "Sb", "Sb", "Sb", "Al", "Al", "Al", "Al", "Sb", "Sb", "Sb", "Sb", "Al", "Al", "Al", "Al", "Sb", "Sb", "Sb", "Sb", "Al", "Al", "Al", "Al", "Sb", "Sb", "Sb", "Sb", "Al", "Al", "Al", "Al", "Sb", "Sb", "Sb", "Sb", "Al", "Al", "Al", "Al", "Sb", "Sb", "Sb", "Sb", "Al", "Al", "Al", "Al", "Sb", "Sb", "Sb", "Sb", "Al", "Al", "Al", "Al", "Sb", "Sb", "Sb", "Y", "Sb", "Y", "Y", "Y", "Si", "Si", "Y", "Y", "Si", "Si", "Si", "Si", "Y", "Y", "Y", "Si", "Si", "Si", "Si", "Si", "Si", "Si", "Si", "Si", "Y", "Y", "Y", "Y", "Y", "Y", "Si", "Si", "Si", "Si", "Si", "Si", "Y", "Y", "Y", "Si", "Si", "Si"], "cartesian_positions_angstrom": [[-7.186, 7.882, -19.507], [-4.644, 4.523, -18.554], [-1.79, 1.671, -18.495], [-1.949, 7.315, -18.172], [0.988, 4.375, -18.111], [-1.909, 4.423, -17.95], [-4.84, 7.311, -17.906], [0.994, 1.494, -17.858], [-3.215, 11.78, -16.85], [-4.937, 10.073, -16.902], [-4.311, 5.032, -16.216], [-1.341, 2.12, -16.171], [0.21, 6.572, -16.228], [-2.664, 6.669, -16.021], [0.342, 3.696, -15.909], [3.138, 3.782, -15.419], [-2.614, 9.394, -15.12], [-6.392, 8.836, -14.514], [-2.088, 4.377, -14.188], [-4.394, 6.68, -13.346], [0.02, 2.035, -13.294], [0.001, 6.626, -13.149], [-4.34, 10.977, -13.057], [-2.218, 6.687, -11.634], [2.201, 6.408, -11.631], [2.124, 2.209, -11.566], [-6.453, 6.543, -11.553], [-2.174, 4.366, -10.185], [-6.551, 8.751, -10.035], [2.183, 4.344, -9.983], [-2.202, 8.764, -9.99], [-4.324, 4.354, -8.541], [-0.052, 4.389, -8.52], [-8.724, 8.737, -8.467], [-4.392, 8.748, -8.456], [-0.007, 2.204, -6.966], [0.002, 6.561, -6.968], [-4.362, 6.53, -6.971], [-4.368, 10.93, -6.935], [-2.185, 10.925, -5.408], [2.185, 2.185, -5.408], [-2.185, 2.185, -5.408], [-2.185, 6.555, -5.408], [-6.555, 8.74, -3.863], [2.185, 4.37, -3.863], [-2.185, 4.37, -3.863], [-2.185, 8.74, -3.863], [0.0, 8.74, -2.318], [-4.37, 8.74, -2.318], [0.0, 0.0, -2.318], [0.0, 4.37, -2.318], [-4.37, 6.555, -0.772], [-4.37, 10.925, -0.772], [0.0, 2.185, -0.772], [0.0, 6.555, -0.772], [-2.185, 2.185, 0.772], [-2.185, 6.555, 0.772], [-2.185, 10.925, 0.772], [2.185, 2.185, 0.772], [-2.185, 4.37, 2.318], [-2.185, 8.74, 2.318], [-6.555, 8.74, 2.318], [2.185, 4.37, 2.318], [0.0, 0.0, 3.863], [0.0, 4.37, 3.863], [-4.37, 4.37, 3.863], [-4.37, 8.74, 3.863], [0.0, 2.185, 5.408], [0.0, 6.555, 5.408], [-4.37, 6.555, 5.408], [-4.37, 10.925, 5.408], [-2.191, 10.859, 6.919], [2.179, 2.247, 6.936], [-2.19, 2.24, 6.96], [-2.172, 6.494, 6.939], [-6.585, 8.728, 8.391], [-2.034, 8.679, 8.463], [2.02, 4.425, 8.513], [-2.148, 4.382, 8.594], [-4.305, 8.552, 9.774], [-0.095, 0.132, 9.837], [0.074, 8.609, 10.176], [-0.054, 4.561, 10.289], [-4.342, 10.856, 11.158], [-4.3, 6.559, 11.67], [-0.022, 2.146, 11.742], [-6.552, 8.668, 11.986], [0.02, 6.672, 12.009], [-2.428, 9.006, 12.843], [2.608, 3.907, 12.918], [-2.289, 4.11, 14.114], [-3.515, 11.653, 14.481], [-5.183, 9.965, 14.421], [-5.015, 7.08, 14.756], [0.662, 1.393, 14.784], [-2.136, 7.0, 14.861], [0.581, 4.294, 14.836], [-0.545, 8.697, 15.323], [2.263, 5.87, 15.348], [-3.039, 9.294, 16.635], [2.893, 3.361, 16.63], [-0.144, 6.291, 16.792], [-3.187, 6.056, 16.765], [-6.102, 9.04, 16.662], [-0.323, 3.265, 16.76], [-0.531, 8.819, 18.076], [-3.495, 11.669, 18.36], [2.452, 5.914, 17.924], [-2.169, 7.168, 18.684], [-5.128, 10.044, 18.653], [0.822, 4.261, 18.629], [-5.056, 7.182, 18.805], [0.756, 1.359, 18.787], [-2.142, 4.25, 18.843], [-2.875, 9.374, 20.472], [2.928, 3.525, 20.597], [0.045, 6.404, 20.642], [-4.4, 4.903, 20.609], [-7.316, 7.857, 20.646], [-1.533, 1.946, 20.605], [-2.768, 6.563, 20.945], [-5.665, 9.468, 20.964], [0.087, 3.57, 20.771], [-5.166, 7.048, 22.534], [0.73, 1.265, 22.566], [-2.251, 4.24, 22.593], [-1.054, 8.274, 22.611], [-3.986, 11.151, 22.583], [2.287, 5.793, 22.998]]}, "structure_relaxed_in_r2scan": {"lattice_angstrom": [[4.37, 4.37, 0.0], [-8.74, 8.74, 0.0], [-0.987, 4.943, 42.504]], "species": ["Si", "Si", "Si", "Si", "Si", "Y", "Y", "Y", "Si", "Si", "Si", "Si", "Y", "Si", "Si", "Y", "Y", "Y", "Y", "Sb", "Sb", "Sb", "Sb", "Al", "Al", "Al", "Al", "Sb", "Sb", "Sb", "Sb", "Al", "Al", "Al", "Al", "Sb", "Sb", "Sb", "Sb", "Al", "Al", "Al", "Al", "Sb", "Sb", "Sb", "Sb", "Al", "Al", "Al", "Al", "Sb", "Sb", "Sb", "Sb", "Al", "Al", "Al", "Al", "Sb", "Sb", "Sb", "Sb", "Al", "Al", "Al", "Al", "Sb", "Sb", "Sb", "Sb", "Al", "Al", "Al", "Al", "Sb", "Sb", "Sb", "Sb", "Al", "Al", "Al", "Al", "Sb", "Sb", "Sb", "Y", "Sb", "Y", "Y", "Y", "Si", "Si", "Y", "Y", "Si", "Si", "Si", "Si", "Y", "Y", "Y", "Si", "Si", "Si", "Si", "Si", "Si", "Si", "Si", "Si", "Y", "Y", "Y", "Y", "Y", "Y", "Si", "Si", "Si", "Si", "Si", "Si", "Y", "Y", "Y", "Si", "Si", "Si"], "cartesian_positions_angstrom": [[-7.125, 7.941, -19.492], [-4.573, 4.545, -18.543], [-1.791, 1.714, -18.442], [-1.883, 7.366, -18.036], [1.02, 4.415, -17.97], [-1.868, 4.452, -17.867], [-4.77, 7.3, -17.867], [0.969, 1.563, -17.834], [-3.201, 11.814, -16.986], [-4.922, 10.135, -17.12], [-4.268, 5.013, -16.194], [-1.35, 2.162, -16.127], [0.233, 6.572, -16.148], [-2.646, 6.647, -15.932], [0.356, 3.672, -15.776], [3.149, 3.843, -15.566], [-2.588, 9.403, -15.378], [-6.389, 8.864, -14.619], [-2.093, 4.35, -14.092], [-4.45, 6.674, -13.294], [-0.018, 1.974, -13.235], [-0.006, 6.597, -13.082], [-4.355, 10.928, -13.206], [-2.248, 6.703, -11.609], [2.187, 6.373, -11.562], [2.146, 2.199, -11.607], [-6.527, 6.506, -11.587], [-2.193, 4.363, -10.171], [-6.568, 8.731, -10.062], [2.185, 4.289, -9.954], [-2.23, 8.769, -9.965], [-4.341, 4.356, -8.536], [-0.059, 4.366, -8.521], [-8.717, 8.73, -8.47], [-4.42, 8.734, -8.463], [-0.011, 2.191, -6.951], [0.001, 6.55, -6.965], [-4.368, 6.53, -6.953], [-4.372, 10.92, -6.93], [-2.185, 10.925, -5.408], [2.185, 2.185, -5.408], [-2.185, 2.185, -5.408], [-2.185, 6.555, -5.408], [-6.555, 8.74, -3.863], [2.185, 4.37, -3.863], [-2.185, 4.37, -3.863], [-2.185, 8.74, -3.863], [0.0, 8.74, -2.318], [-4.37, 8.74, -2.318], [0.0, 0.0, -2.318], [0.0, 4.37, -2.318], [-4.37, 6.555, -0.772], [-4.37, 10.925, -0.772], [0.0, 2.185, -0.772], [0.0, 6.555, -0.772], [-2.185, 2.185, 0.772], [-2.185, 6.555, 0.772], [-2.185, 10.925, 0.772], [2.185, 2.185, 0.772], [-2.185, 4.37, 2.318], [-2.185, 8.74, 2.318], [-6.555, 8.74, 2.318], [2.185, 4.37, 2.318], [0.0, 0.0, 3.863], [0.0, 4.37, 3.863], [-4.37, 4.37, 3.863], [-4.37, 8.74, 3.863], [0.0, 2.185, 5.408], [0.0, 6.555, 5.408], [-4.37, 6.555, 5.408], [-4.37, 10.925, 5.408], [-2.19, 10.84, 6.923], [2.182, 2.226, 6.943], [-2.193, 2.211, 6.972], [-2.169, 6.492, 6.952], [-6.573, 8.702, 8.377], [-2.05, 8.665, 8.482], [2.037, 4.398, 8.523], [-2.158, 4.362, 8.579], [-4.326, 8.541, 9.796], [-0.059, 0.074, 9.84], [0.076, 8.588, 10.191], [-0.066, 4.503, 10.28], [-4.362, 10.818, 11.206], [-4.355, 6.542, 11.686], [0.005, 2.095, 11.729], [-6.578, 8.641, 12.096], [0.001, 6.611, 12.003], [-2.439, 9.014, 12.899], [2.59, 3.884, 12.928], [-2.358, 4.232, 14.178], [-3.558, 11.66, 14.549], [-5.218, 9.992, 14.477], [-5.029, 7.099, 14.81], [0.596, 1.413, 14.883], [-2.164, 7.022, 14.89], [0.469, 4.299, 14.802], [-0.602, 8.748, 15.315], [2.16, 5.89, 15.106], [-3.048, 9.293, 16.712], [2.888, 3.398, 16.666], [-0.138, 6.345, 16.798], [-3.175, 6.108, 16.831], [-6.072, 9.122, 16.707], [-0.114, 3.426, 16.879], [-0.534, 8.813, 18.203], [-3.494, 11.7, 18.384], [2.672, 6.113, 17.448], [-2.155, 7.167, 18.724], [-5.119, 10.093, 18.691], [0.973, 4.452, 18.713], [-5.046, 7.217, 18.853], [0.779, 1.401, 18.848], [-2.114, 4.26, 18.878], [-2.868, 9.385, 20.488], [2.911, 3.523, 20.736], [0.017, 6.397, 20.762], [-4.385, 4.887, 20.597], [-7.333, 7.876, 20.635], [-1.563, 1.942, 20.572], [-2.794, 6.551, 20.94], [-5.677, 9.457, 20.953], [0.051, 3.549, 20.754], [-5.191, 7.026, 22.525], [0.71, 1.284, 22.614], [-2.233, 4.226, 22.645], [-1.027, 8.35, 22.616], [-3.893, 11.202, 22.601], [2.266, 5.779, 22.922]]}}, {"contact_face": "(10-10)", "contact_strains_percent": [5.0, -1.3], "area_angstrom2": 114.6, "formula": "Al48Sb54Si55Y36", "electron_barrier_eV": 0.66, "hole_barrier_eV": 0.91, "interface_energy_J_per_m2": 0.59, "rough_electron_barriers_at_the_semiconductors_upper_and_lower_faces_from_the_field_in_its_middle_eV": [0.75, 0.57], "k_mesh": [4, 2, 1], "largest_force_eV_per_angstrom": 0.064, "relaxation_settled": true, "thickest_mixed_layer_angstrom": 1.6, "contact_atoms": 91, "contact_atoms_over_3.6_angstrom_from_the_semiconductors": 72, "structure_from_the_learned_potential": {"lattice_angstrom": [[8.74, 0.0, 0.0], [0.0, 13.11, 0.0], [-2.737, -6.003, 43.401]], "species": ["Si", "Si", "Si", "Si", "Y", "Y", "Y", "Y", "Si", "Si", "Si", "Si", "Si", "Si", "Si", "Si", "Si", "Si", "Si", "Si", "Y", "Y", "Y", "Y", "Y", "Y", "Sb", "Sb", "Sb", "Sb", "Sb", "Sb", "Al", "Al", "Al", "Al", "Al", "Al", "Sb", "Sb", "Sb", "Sb", "Sb", "Sb", "Al", "Al", "Al", "Al", "Al", "Al", "Sb", "Sb", "Sb", "Sb", "Sb", "Sb", "Al", "Al", "Al", "Al", "Al", "Al", "Sb", "Sb", "Sb", "Sb", "Sb", "Sb", "Al", "Al", "Al", "Al", "Al", "Al", "Sb", "Sb", "Sb", "Sb", "Sb", "Sb", "Al", "Al", "Al", "Al", "Al", "Al", "Sb", "Sb", "Sb", "Sb", "Sb", "Sb", "Al", "Al", "Al", "Al", "Al", "Al", "Sb", "Sb", "Sb", "Sb", "Sb", "Sb", "Al", "Al", "Al", "Al", "Al", "Al", "Sb", "Sb", "Sb", "Sb", "Sb", "Sb", "Al", "Al", "Al", "Al", "Al", "Al", "Si", "Sb", "Sb", "Sb", "Sb", "Sb", "Y", "Y", "Sb", "Y", "Y", "Y", "Y", "Si", "Si", "Si", "Si", "Si", "Si", "Y", "Si", "Si", "Si", "Si", "Y", "Y", "Y", "Si", "Si", "Si", "Si", "Y", "Y", "Y", "Y", "Si", "Si", "Si", "Si", "Si", "Si", "Si", "Si", "Si", "Si", "Si", "Si", "Y", "Y", "Y", "Y", "Y", "Y", "Y", "Y", "Si", "Si", "Si", "Si", "Si", "Si", "Si", "Si", "Y", "Y", "Y", "Y", "Si", "Si", "Si", "Si"], "cartesian_positions_angstrom": [[6.92, 2.77, -18.46], [2.541, 2.62, -18.177], [2.566, 9.258, -18.12], [6.915, 9.818, -19.084], [4.705, 11.358, -17.845], [0.416, 11.349, -17.909], [0.341, 4.81, -17.937], [4.726, 4.811, -17.949], [2.5, 6.943, -18.039], [2.547, 0.301, -17.868], [6.902, 7.161, -18.058], [6.935, 0.402, -17.872], [6.919, 3.551, -16.229], [2.561, 3.615, -16.118], [6.939, 10.015, -16.572], [2.55, 10.107, -15.922], [2.741, 12.46, -15.646], [7.12, 12.294, -15.754], [2.594, 5.967, -15.965], [6.9, 5.914, -16.081], [0.312, 8.071, -15.828], [4.731, 8.071, -15.857], [4.772, 1.491, -16.049], [0.364, 1.483, -16.044], [2.177, 4.45, -13.436], [6.607, 4.466, -13.537], [4.173, 10.787, -13.517], [-0.237, 10.595, -13.593], [8.808, 2.147, -13.052], [4.453, 2.171, -13.06], [8.801, 6.743, -12.982], [4.432, 6.714, -13.027], [6.42, 10.848, -11.927], [1.978, 10.879, -11.969], [2.254, 2.043, -11.469], [6.613, 2.052, -11.478], [6.589, 6.735, -11.398], [2.252, 6.762, -11.389], [6.622, 4.373, -10.035], [2.261, 4.382, -10.031], [2.14, 8.961, -10.004], [6.501, 8.927, -9.991], [6.555, 12.922, -10.116], [2.168, 12.917, -10.114], [4.437, 4.364, -8.481], [8.799, 4.369, -8.486], [4.322, 8.803, -8.462], [8.703, 8.796, -8.473], [4.365, 13.053, -8.562], [-0.006, 13.066, -8.548], [4.374, 2.143, -6.991], [4.37, 6.572, -6.967], [4.37, 10.954, -6.914], [0.002, 2.156, -6.985], [0.001, 6.571, -6.967], [-0.001, 10.951, -6.92], [6.555, 10.925, -5.408], [6.555, 2.185, -5.408], [6.555, 6.555, -5.408], [2.185, 10.925, -5.408], [2.185, 2.185, -5.408], [2.185, 6.555, -5.408], [6.555, 0.0, -3.863], [6.555, 4.37, -3.863], [6.555, 8.74, -3.863], [2.185, 0.0, -3.863], [2.185, 4.37, -3.863], [2.185, 8.74, -3.863], [0.0, 8.74, -2.318], [0.0, 13.11, -2.318], [0.0, 4.37, -2.318], [4.37, 8.74, -2.318], [4.37, 13.11, -2.318], [4.37, 4.37, -2.318], [0.0, 10.925, -0.772], [0.0, 2.185, -0.772], [0.0, 6.555, -0.772], [4.37, 10.925, -0.772], [4.37, 2.185, -0.772], [4.37, 6.555, -0.772], [2.185, 6.555, 0.772], [2.185, 10.925, 0.772], [2.185, 2.185, 0.772], [6.555, 6.555, 0.772], [6.555, 10.925, 0.772], [6.555, 2.185, 0.772], [2.185, 8.74, 2.318], [2.185, 0.0, 2.318], [2.185, 4.37, 2.318], [6.555, 8.74, 2.318], [6.555, 0.0, 2.318], [6.555, 4.37, 2.318], [4.37, 4.37, 3.863], [4.37, 8.74, 3.863], [4.37, 13.11, 3.863], [0.0, 4.37, 3.863], [0.0, 8.74, 3.863], [0.0, 13.11, 3.863], [4.37, 6.555, 5.408], [4.37, 10.925, 5.408], [4.37, 2.185, 5.408], [0.0, 6.555, 5.408], [0.0, 10.925, 5.408], [0.0, 2.185, 5.408], [6.579, 2.182, 6.956], [6.576, 6.425, 6.99], [6.575, 11.052, 6.995], [2.17, 2.189, 6.902], [2.167, 6.535, 6.9], [2.16, 10.959, 6.913], [2.178, 4.389, 8.399], [2.128, 13.111, 8.414], [2.068, 8.737, 8.466], [6.507, 8.73, 8.449], [6.734, 4.274, 8.618], [6.686, 0.097, 8.632], [4.318, 0.16, 9.853], [4.375, 4.178, 9.843], [8.637, 8.737, 10.048], [4.282, 8.738, 9.903], [0.249, 4.248, 10.245], [0.192, 0.182, 10.262], [3.882, 2.184, 11.148], [4.233, 11.063, 11.424], [8.613, 11.001, 11.738], [4.237, 6.351, 11.438], [8.606, 6.471, 11.774], [1.316, 2.256, 11.985], [2.133, 8.675, 12.203], [6.332, 8.683, 12.202], [6.004, 1.974, 12.722], [2.046, 5.329, 13.86], [6.278, 5.265, 13.884], [6.23, 11.915, 13.914], [2.122, 11.822, 13.937], [4.217, 9.703, 14.002], [8.584, 9.014, 14.07], [4.196, 7.39, 14.076], [8.553, 6.607, 15.389], [4.059, 0.812, 14.062], [8.541, 0.015, 15.404], [1.952, 2.051, 15.682], [4.133, 4.203, 15.658], [8.53, 4.173, 15.556], [4.188, 10.87, 16.004], [8.537, 10.769, 15.72], [6.348, 2.063, 15.817], [6.309, 8.584, 15.876], [2.071, 8.587, 15.888], [4.176, 6.529, 16.319], [8.545, 7.411, 17.653], [4.215, 0.147, 16.365], [8.559, 0.852, 17.633], [1.939, 5.221, 17.683], [1.975, 11.822, 17.762], [6.395, 5.224, 17.691], [6.392, 11.811, 17.781], [4.136, 2.765, 17.624], [4.19, 9.305, 17.812], [8.539, 3.179, 17.713], [8.562, 9.735, 17.826], [4.172, 6.614, 19.164], [4.174, 0.012, 19.314], [8.546, 6.317, 19.712], [8.549, -0.227, 19.705], [4.167, 4.229, 19.534], [4.176, 10.754, 19.695], [8.548, 3.944, 20.013], [8.55, 10.512, 20.075], [2.008, 8.56, 19.686], [2.013, 2.013, 19.602], [6.35, 8.557, 19.688], [6.319, 2.02, 19.602], [2.021, 5.317, 21.527], [2.021, 11.895, 21.521], [6.325, 5.314, 21.524], [6.328, 11.898, 21.519], [4.177, 7.442, 21.491], [4.166, 0.887, 21.552], [8.553, 7.872, 21.579], [8.539, 1.352, 21.541], [4.178, 9.834, 21.913], [4.169, 3.247, 21.692], [8.552, 10.472, 22.966], [8.542, 3.936, 22.982], [2.015, 8.487, 23.489], [2.015, 1.992, 23.456], [6.342, 8.493, 23.48], [6.316, 1.984, 23.444], [4.186, 6.206, 23.545], [4.177, 12.621, 23.51], [8.558, 6.316, 23.428], [8.545, 12.861, 23.36]]}, "structure_relaxed_in_r2scan": {"lattice_angstrom": [[8.74, 0.0, 0.0], [0.0, 13.11, 0.0], [-2.633, -6.02, 43.498]], "species": ["Si", "Si", "Si", "Si", "Y", "Y", "Y", "Y", "Si", "Si", "Si", "Si", "Si", "Si", "Si", "Si", "Si", "Si", "Si", "Si", "Y", "Y", "Y", "Y", "Y", "Y", "Sb", "Sb", "Sb", "Sb", "Sb", "Sb", "Al", "Al", "Al", "Al", "Al", "Al", "Sb", "Sb", "Sb", "Sb", "Sb", "Sb", "Al", "Al", "Al", "Al", "Al", "Al", "Sb", "Sb", "Sb", "Sb", "Sb", "Sb", "Al", "Al", "Al", "Al", "Al", "Al", "Sb", "Sb", "Sb", "Sb", "Sb", "Sb", "Al", "Al", "Al", "Al", "Al", "Al", "Sb", "Sb", "Sb", "Sb", "Sb", "Sb", "Al", "Al", "Al", "Al", "Al", "Al", "Sb", "Sb", "Sb", "Sb", "Sb", "Sb", "Al", "Al", "Al", "Al", "Al", "Al", "Sb", "Sb", "Sb", "Sb", "Sb", "Sb", "Al", "Al", "Al", "Al", "Al", "Al", "Sb", "Sb", "Sb", "Sb", "Sb", "Sb", "Al", "Al", "Al", "Al", "Al", "Al", "Si", "Sb", "Sb", "Sb", "Sb", "Sb", "Y", "Y", "Sb", "Y", "Y", "Y", "Y", "Si", "Si", "Si", "Si", "Si", "Si", "Y", "Si", "Si", "Si", "Si", "Y", "Y", "Y", "Si", "Si", "Si", "Si", "Y", "Y", "Y", "Y", "Si", "Si", "Si", "Si", "Si", "Si", "Si", "Si", "Si", "Si", "Si", "Si", "Y", "Y", "Y", "Y", "Y", "Y", "Y", "Y", "Si", "Si", "Si", "Si", "Si", "Si", "Si", "Si", "Y", "Y", "Y", "Y", "Si", "Si", "Si", "Si"], "cartesian_positions_angstrom": [[6.808, 2.774, -18.494], [2.442, 2.65, -18.268], [2.443, 9.3, -18.244], [6.809, 9.527, -18.71], [4.596, 11.385, -18.044], [0.275, 11.382, -18.048], [0.27, 4.832, -18.087], [4.6, 4.833, -18.085], [2.423, 7.012, -18.163], [2.436, 0.356, -18.074], [6.804, 7.11, -18.226], [6.806, 0.407, -18.13], [6.804, 3.609, -16.308], [2.432, 3.628, -16.212], [6.798, 10.14, -16.36], [2.412, 10.173, -16.087], [2.448, 12.526, -15.948], [6.82, 12.49, -16.001], [2.434, 5.994, -16.139], [6.797, 5.996, -16.205], [0.229, 8.139, -16.15], [4.629, 8.143, -16.153], [4.65, 1.54, -16.254], [0.218, 1.539, -16.252], [2.207, 4.684, -13.662], [6.592, 4.678, -13.748], [4.438, 9.994, -13.276], [0.041, 9.998, -13.29], [8.795, 2.399, -13.201], [4.432, 2.403, -13.205], [8.798, 7.049, -12.882], [4.42, 7.049, -12.888], [6.607, 10.612, -11.745], [2.227, 10.604, -11.771], [2.241, 2.114, -11.639], [6.608, 2.122, -11.636], [6.603, 6.751, -11.27], [2.236, 6.762, -11.25], [6.599, 4.343, -10.065], [2.23, 4.342, -10.061], [2.219, 8.869, -9.75], [6.592, 8.851, -9.751], [6.591, 12.942, -10.247], [2.218, 12.935, -10.256], [4.41, 4.356, -8.508], [8.776, 4.356, -8.509], [4.403, 8.766, -8.297], [8.77, 8.764, -8.294], [4.397, 13.06, -8.651], [0.03, 13.062, -8.648], [4.376, 2.131, -7.016], [4.375, 6.507, -6.916], [4.376, 11.007, -6.913], [0.008, 2.133, -7.015], [0.007, 6.504, -6.915], [0.005, 11.007, -6.913], [6.555, 10.925, -5.408], [6.555, 2.185, -5.408], [6.555, 6.555, -5.408], [2.185, 10.925, -5.408], [2.185, 2.185, -5.408], [2.185, 6.555, -5.408], [6.555, 0.0, -3.863], [6.555, 4.37, -3.863], [6.555, 8.74, -3.863], [2.185, 0.0, -3.863], [2.185, 4.37, -3.863], [2.185, 8.74, -3.863], [0.0, 8.74, -2.318], [0.0, 13.11, -2.318], [0.0, 4.37, -2.318], [4.37, 8.74, -2.318], [4.37, 13.11, -2.318], [4.37, 4.37, -2.318], [0.0, 10.925, -0.772], [0.0, 2.185, -0.772], [0.0, 6.555, -0.772], [4.37, 10.925, -0.772], [4.37, 2.185, -0.772], [4.37, 6.555, -0.772], [2.185, 6.555, 0.772], [2.185, 10.925, 0.772], [2.185, 2.185, 0.772], [6.555, 6.555, 0.772], [6.555, 10.925, 0.772], [6.555, 2.185, 0.772], [2.185, 8.74, 2.318], [2.185, 0.0, 2.318], [2.185, 4.37, 2.318], [6.555, 8.74, 2.318], [6.555, 0.0, 2.318], [6.555, 4.37, 2.318], [4.37, 4.37, 3.863], [4.37, 8.74, 3.863], [4.37, 13.11, 3.863], [0.0, 4.37, 3.863], [0.0, 8.74, 3.863], [0.0, 13.11, 3.863], [4.37, 6.555, 5.408], [4.37, 10.925, 5.408], [4.37, 2.185, 5.408], [0.0, 6.555, 5.408], [0.0, 10.925, 5.408], [0.0, 2.185, 5.408], [6.581, 2.174, 6.972], [6.573, 6.445, 7.005], [6.575, 11.028, 7.012], [2.164, 2.181, 6.921], [2.171, 6.544, 6.919], [2.165, 10.942, 6.935], [2.163, 4.387, 8.403], [2.112, 13.103, 8.423], [2.061, 8.731, 8.485], [6.518, 8.727, 8.472], [6.704, 4.277, 8.616], [6.698, 0.082, 8.63], [4.326, 0.134, 9.859], [4.35, 4.152, 9.877], [8.636, 8.713, 10.092], [4.281, 8.756, 9.919], [0.218, 4.241, 10.237], [0.184, 0.127, 10.309], [3.848, 2.144, 11.166], [4.238, 11.078, 11.459], [8.607, 10.934, 11.81], [4.231, 6.342, 11.482], [8.603, 6.468, 11.774], [1.251, 2.232, 11.936], [2.172, 8.682, 12.242], [6.3, 8.682, 12.257], [5.997, 1.996, 12.723], [2.08, 5.418, 13.941], [6.268, 5.327, 13.95], [6.176, 11.928, 13.974], [2.17, 11.85, 13.958], [4.216, 9.723, 14.02], [8.6, 8.771, 14.087], [4.21, 7.416, 14.064], [8.54, 6.556, 15.507], [4.04, 0.889, 14.079], [8.547, -0.021, 15.408], [1.931, 2.066, 15.742], [4.145, 4.131, 15.63], [8.545, 4.146, 15.506], [4.2, 10.916, 16.007], [8.544, 10.718, 15.633], [6.382, 2.092, 15.835], [6.32, 8.585, 15.904], [2.074, 8.596, 15.919], [4.174, 6.458, 16.238], [8.558, 7.459, 17.689], [4.236, 0.181, 16.364], [8.565, 0.904, 17.612], [1.935, 5.263, 17.694], [1.949, 11.85, 17.734], [6.411, 5.262, 17.696], [6.439, 11.833, 17.759], [4.149, 2.785, 17.64], [4.196, 9.345, 17.801], [8.542, 3.235, 17.726], [8.566, 9.784, 17.808], [4.178, 6.587, 19.234], [4.18, 0.037, 19.289], [8.548, 6.31, 19.719], [8.554, -0.211, 19.695], [4.171, 4.22, 19.555], [4.178, 10.798, 19.654], [8.549, 3.943, 20.063], [8.546, 10.534, 20.077], [2.012, 8.587, 19.654], [2.013, 2.038, 19.586], [6.357, 8.58, 19.654], [6.333, 2.043, 19.577], [2.032, 5.357, 21.461], [2.025, 11.926, 21.473], [6.315, 5.359, 21.456], [6.327, 11.932, 21.472], [4.177, 7.477, 21.505], [4.172, 0.932, 21.525], [8.55, 7.9, 21.533], [8.546, 1.348, 21.51], [4.174, 9.852, 21.848], [4.168, 3.304, 21.764], [8.544, 10.531, 22.98], [8.543, 3.994, 22.982], [2.017, 8.513, 23.444], [2.008, 2.006, 23.412], [6.332, 8.51, 23.444], [6.333, 2.005, 23.404], [4.179, 6.048, 23.473], [4.172, 12.624, 23.464], [8.551, 6.35, 23.364], [8.543, 12.9, 23.345]]}}], "notes_on_the_results": {"notes": ["in cells 1 and 2 the two interfaces together are rich in the semiconductor's anions, as the search could choose among a face's endings and add atoms; a real contact with fewer to draw on could have another barrier", "in 1 of its 2 cells the two crystals have mixed, so the interface isn't abrupt: the barrier there is that of the mixed layer found, and not of the contact's own crystal and face, and the interface energy includes the heat of that reaction, as far as this thin cell and short search let it go", "the search could add or remove atoms at the chemical potentials given, as if from a reservoir, and the interface energy includes what that gained; had the two crystals been their only source, with pure elements left over, the same cells would give 0.85 J/m², or less if those elements reacted in turn"]}, "run_times": ["structure search with the learned potential PET-MAD, 2 runs (129 to 193 atoms): 624 to 1,126 s each on 16 vCPUs (AMD EPYC, Intel Xeon).", "r²SCAN relaxation in our DFT code, 2 runs (129 to 193 atoms): 206 to 423 s each on 16 vCPUs (AMD EPYC).", "r²SCAN single point in our DFT code (129 atoms): 275 s on 16 vCPUs (AMD EPYC).", "r²SCAN single point in our DFT code (193 atoms): 94 s on 60 vCPUs (AMD EPYC)."]}